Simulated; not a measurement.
{"formula": "Ta2VRh9", "space_group": "P4/mmm", "property": "optical response and colour of a metal", "method": {"name": "r²SCAN", "program": "dft", "known_error": "In our tests on 21 metals, its reflectance near 633 nm missed the measured one by 4 percentage points in the median, but by 19 to 28 in copper, TiN and AuAl₂, and in an earlier test by 38 in VN."}, "notes": ["The spectrum is that of independent particles, without local fields or spin–orbit coupling. The free electrons' damping isn't calculated, but taken as 0.1 eV. The transitions between bands are smeared by 0.1 eV, and their lifetimes, which would smooth peaks and dips, are left out.", "A reflectance is a flat surface's at normal incidence, and the colour is that of its mirror reflection in daylight. They and ε are means over polarisations. The film is free-standing and has that mean ε, and the sunlight is AM1.5G. The sphere is far smaller than the wavelength, and a value for a range is a mean over photon energy.", "The lowest plasmon is taken as the first energy at which ε₁ rises through zero with an ε₂ under 2, or under 5 if that zero is sharp. The strongest peak of energy loss can lie far higher. Over 8 eV ε₁ often grazes zero, so the plasmon can be many eV wide, and another zero could have counted. Its energy hasn't been tested against measurement."], "structure": {"cell": {"a": 3.836, "c": 11.497}, "sites": [["Ta", "2g", 0, 0, 0.3311], ["V", "1a", 0, 0, 0], ["Rh", "1c", 0.5, 0.5, 0], ["Rh", "2e", 0, 0.5, 0.5], ["Rh", "2h", 0.5, 0.5, 0.3312], ["Rh", "4i", 0, 0.5, 0.1608]], "relaxed_in": "r²SCAN", "starting_structure": "a calculated one from the Alexandria database"}, "values": {"unscreened_plasma_energy_of_free_electrons_eV": 5.21, "least_unscreened_plasma_energy_over_polarisations_eV": 4.88, "polarisation_of_plasmon_and_onset": "none, as they are those of the mean ε", "lowest_plasmon_eV": 9.8, "interband_onset_eV": null, "reflectance_percent": {"450 nm": 65, "550 nm": 66, "633 nm": 65, "650 nm": 65}, "permittivity_at_633_nm": {"ε1": 3.9, "ε2": 46}, "interband_ε2": {"0.5 eV": 24, "0.75 eV": 32, "1 eV": 56, "1.25 eV": 47, "1.5 eV": 50, "2 eV": 46, "3 eV": 30, "5 eV": 8.5}, "colour_CIELAB": {"L*": 85, "a*": 0, "b*": 1, "C*": 1}, "sunlight_absorbed_by_an_opaque_piece_percent": 35, "daylight_through_a_10_nm_film_percent": 9, "width_of_hyperbolic_range_eV": 0.0, "absorption_of_a_small_sphere_in_water_um2_per_um3": {"400 to 700 nm": 7.2, "700 to 1350 nm": 2.6}, "mean_interband_ε2_from_800_to_2500_nm": 43}, "ground_state": {"method": "r²SCAN", "program": "dft", "energy_above_hull_meV_per_atom": 8, "magnetic_order": "none"}, "notes_on_the_results": {"notes": ["The free electrons' plasma energy is 5.21 eV (5.4 across c and 4.9 along c). The mean ε₁ first rises through zero at 0.67 eV, but with an ε₂ of 34 that is too damped to count as a plasmon. The lowest zero that is sharp, or has little loss, is the plasmon at 9.80 eV.", "Up to 8 eV, the mean ε₂ of the transitions between bands has a local peak of 56 at 1.0 eV. It is already over 1 at 0.3 eV, the lowest energy that is looked at, so no onset is given. A clear window, in which it stays under 1 just above the plasmon, is looked for only where the plasmon lies under 5 eV.", "The absorption of a small sphere of it in water has no strong, clear peak between 0.5 and 5 eV, but rises to 42 μm² per μm³ by 5 eV. The sphere's plasmon needs ε₁ near −3.5 and a small ε₂."]}, "run_times": {"this_property": ["r²SCAN single point with independent-particle optics (12 atoms, 384 k-points, 192-point k-mesh for the optics, 211 bands, k·p interpolation between the k-points): 2.7 min on 4 vCPUs (AMD EPYC)."]}}